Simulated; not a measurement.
{"formula": "BaAuSF", "space_group": "Cmme", "property": "point defect", "of": {"defect": "La on Ba's site"}, "method": {"name": "HSE06 supercell at one k-point, with the atoms held where r²SCAN left them after a search in PBEsol, and corrected for its size", "program": "VASP 6.6.1, with our DFT code for the band gap and the permittivities, and pydefect 0.10.1 for the correction"}, "notes": ["Charges from +1 to −1 were calculated, in a supercell of 48 atoms whose images lie 9.9 Å apart. There, at one mean-value k-point, away from Γ, VASP relaxed eleven defect structures with PBEsol, and then, with r²SCAN, the best at each charge that the defect held. A relaxation stops, often at its first step in the second functional, once it is predicted to gain under 4 meV more in the first or 8 meV in the second, and that gain is counted. One that runs out of steps may have up to 50 meV left. The size correction (after Kumagai and Oba) uses a static permittivity of 10.0 to 11.9 by axis.", "Where La has a partly filled d or f shell, its levels are less sure, since its structures and spins come from semilocal functionals, and a hybrid too can misplace such a shell.", "This La has its usual valence at a charge of +1, so at −1 the last electrons may be trapped on the host's atoms beside it. Only the nearest neighbours are listed, so longer bonds may be left out.", "The remaining notes are on the crystal's structure and ground state.", "In our tests on compounds of Rh, Ir, Pd, Pt or Au with oxygen or a halogen, the gap in r²SCAN was typically 30 to 50% narrower than HSE06's, which may itself be too wide.", "With spin–orbit coupling a gap in r²SCAN is usually too narrow, so it needn't be nearer the real one than the gap without."], "caution": "Some of these results are doubtful; see the notes after them.", "structure": {"cell": {"a": 6.247, "b": 6.217, "c": 9.185}, "sites": [["Ba", "4g", 0, 0.25, 0.3389], ["Au", "4e", 0.25, 0.25, 0], ["S", "4g", 0, 0.25, 0.8078], ["F", "4b", 0.25, 0, 0.5]], "relaxed_in": "r²SCAN", "starting_structure": "a guess, made by putting other elements into another crystal's structure, and relaxing or resizing it with learned potentials"}, "values": {"host_band_gap_eV": 2.36, "stable_charges": null, "transition_levels": [{"charges": "+1/-1", "above_valence_band_eV": null, "below_conduction_band_eV": null}]}, "ground_state": {"method": "r²SCAN", "program": "our DFT code", "energy_above_hull_meV_per_atom": 0, "magnetic_order": "none"}, "notes_on_the_results": {"notes": ["VASP then ran HSE06 on four of the defect's structures and on the perfect cell, with the atoms held. Those are the states that were stable in r²SCAN or might become so, with any other spin that lay lowest in PBEsol but that neither of the two could hold, and the hybrid hasn't tested any other charge. The valence-band top is the perfect cell's highest level, moved by r²SCAN's step from its k-point to the true top, and the gap of 2.4 eV is HSE06's by our DFT code. These values leave out spin–orbit coupling, which narrows the ground state's gap by 0.19 eV.", "The study in r²SCAN has these doubts. At a charge of 0 the electron settles on La, whose empty 4f levels r²SCAN puts too low, so that charge's energy and levels aren't settled. Whether a charge more negative than 0 is stable isn't known, since that turns on an energy that this method can't give. The hybrid ran only on its structures, so a level beside a charge of 0 isn't settled here either.", "As the Fermi level rises through the gap, the defect's charge seems to go from +1 to −1. (+1/−1) isn't settled: at a charge of 0, the study in r²SCAN, with self-interaction taken out, traps its electron, and the hybrid binds it less than that study does, and by under 0.6 eV if at all, on a structure from that study. Whatever that state's energy, the charges +1 and −1 cross 1.97 eV above the valence-band top and 0.39 eV below the conduction-band bottom, so the donor level is at least that deep. The charge of −1 may not be stable at all, since the state at a charge of 0 may lie lower.", "Counting from the valence-band top, the study from r²SCAN's energies, in the same gap, has (+1/0) at 1.62 eV; (0/−1) unsettled at 2.02 eV. That study's energy at a charge of 0 isn't plain r²SCAN's, whose self-interaction tends to spread a carrier. The trapped electron's energy is taken from its orbital, as calculated in the same structure without that carrier. Not all of that study's levels are settled.", "At a charge of +1, it has 4 F at 2.39 Å and 4 S at 3.24 to 3.32 Å, where Ba had 4 F at 2.65 Å and 4 S at 3.39 Å. At a charge of −1, it has 4 F at 2.42 to 2.51 Å and 4 S at 2.79 to 3.44 Å, where Ba had 4 F at 2.65 Å and 4 S at 3.39 Å, and 2 S atoms have moved 0.6 to 0.8 Å off their sites.", "With self-interaction taken out, the study in r²SCAN traps an electron 0.74 eV from the conduction-band bottom, at a charge of 0. Methods can differ by half an eV or more on such a carrier, even on one structure.", "These further numbers aren't settled. A state at a charge of 0 isn't counted, since a carrier is bound less than in r²SCAN with its self-interaction taken out. If it is counted, then by HSE06's own states, at +1, 0 and −1, the metastable (+1/0) lies 0.09 eV below the conduction-band bottom."], "on_the_method": {"known_error": "Twenty donors' levels were 0.13 eV from measured ones on average, but the eight deeper than 0.1 eV were 0.3 off and the worst 1.2."}}, "run_times": {"this_property": ["Our DFT code, HSE06 single point with band energies (8 atoms, 75 k-points, bands at 2 k-points): 29 s on 16 vCPUs (AMD EPYC).", "Our DFT code, r²SCAN single point with band energies (8 atoms, 128 k-points, bands at 4 k-points): 15 s on 4 vCPUs (Intel Xeon).", "Our DFT code, r²SCAN DFPT Γ-point phonons, permittivity and Born charges with their ground state (8 atoms, 72 k-points, further k-points of its own for the field's response): 55 s on 16 vCPUs (AMD EPYC).", "pydefect, finite-size charge corrections, 18 runs: 2 to 3 s each on 4 vCPUs, summing to 38 s.", "Its runs, timed or not, include those on the perfect crystal, and the semilocal search for the defect's structures."]}}